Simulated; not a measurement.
{"formula": "CoF3", "space_group": "C2/c", "property": "refractive index and optical absorption", "method": {"name": "r²SCAN+U by independent particles, moved to HSE06's gap, without excitons, local fields, phonons or spin–orbit coupling", "program": "dft", "known_error": "We have no test on magnets, and in our tests on 54 other crystals with direct gaps over 1.2 eV, it missed the refractive index measured below the gap by 3% on average."}, "notes": ["In a magnet one shift for all transitions is crude, and those within an ion's own shell, which colour many such crystals, are missing.", "The onsets share the error of HSE06's gap. In our tests on 44 magnetic insulators of 3d metals, HSE06 missed the measured gap, mostly an edge of absorption, by 0.7 eV on average, and was usually too wide.", "Coordinates of k are in the reciprocal axes of the conventional cell.", "The remaining notes are on the crystal's structure and ground state.", "In our tests on five chlorides and bromides, the gap in r²SCAN with a U was up to 1.5 eV too narrow. We have tested no fluoride, whose gap may be several eV too narrow.", "r²SCAN+U can choose the wrong magnetic order, or give one to a crystal that really has none.", "With a U, an order of the d orbitals can distort a crystal far more than it really does."], "structure": {"cell": {"a": 8.714, "b": 4.946, "c": 5.327, "beta": 123.16}, "sites": [["Co", "4c", 0.25, 0.25, 0], ["F", "4e", 0, 0.6334, 0.25], ["F", "8f", 0.1907, 0.0495, 0.253]], "relaxed_in": "r²SCAN+U (U = 2.3 eV on Co)", "starting_structure": "a measured one from the Crystallography Open Database"}, "values": {"refractive_index_at_long_wavelengths": 1.69, "electronic_permittivity": 2.86, "refractive_index_at_589_nm": 1.74, "refractive_index_at_589_nm_by_polarisation": {"along a": 1.69, "perpendicular to the ab plane": 1.75, "along b": 1.78}, "birefringence_at_long_wavelengths": 0.082, "birefringence_at_589_nm": 0.094, "abbe_number": 19, "onset_of_direct_absorption_at_1_per_μm_eV": 4.15, "onset_above_band_gap_eV": 0.06, "onset_of_direct_absorption_at_10_per_μm_eV": 4.25, "direct_absorption_at_589_nm_per_μm": 0, "efficiency_of_an_ideal_solar_cell_0.5_μm_thick_by_direct_absorption_percent": 0.0}, "measured": ["Measured on CoF3 (R-3c): refractive index 1.726 (at 589 nm, greatest principal value).", "Measured on CoF3 (R-3c): refractive index 1.703 (at 589 nm, in the basal plane).", "Measured on CoF3 (R-3c): refractive index 1.703 (at 589 nm, middle principal value)."], "ground_state": {"method": "r²SCAN+U", "program": "dft", "energy_above_hull_meV_per_atom": 0, "magnetic_order": "antiferromagnetic"}, "notes_on_the_results": {"notes": ["Every transition is moved up by 1.61 eV, which makes the least direct gap 4.13 eV, as in HSE06. The band gap in HSE06 is 4.08 eV, and without phonons nothing is absorbed between the two.", "The transition across r²SCAN+U's least direct gap, at the zone-boundary point k = (0.5, 0.5, −0.5), is forbidden or nearly so: its Kane energy 2|p|²/m is under 0.01 eV. No transition at that point up to 3.0 eV higher has a mean Kane energy of 1 eV.", "The polarisations' onsets lie close together: their spread, from where one reaches 1 per μm to where all do, is 0.03 eV.", "Up to 11 eV, the mean ε₂, smoothed, has peaks of 2.2 at 4.7 eV, 4.6 at 5.5 eV, 3.2 at 6.7 eV and 0.72 at 10.1 eV.", "The remaining notes are on the crystal's structure and ground state.", "The crystal's relaxation began in space group R-3c with 8 atoms in the primitive cell, and didn't keep that symmetry."]}, "run_times": {"this_property": ["HSE06 single point with band energies (8 atoms, 80 k-points, bands at 5 k-points, spin-polarised): 4.6 min on 16 vCPUs (AMD EPYC).", "r²SCAN+U single point with independent-particle optics, 2 runs (8 atoms, 448 k-points, spin-polarised): 47 s (1 k-point for the optics, 23 empty bands) and 2.6 min (33 empty bands) on 16 vCPUs (AMD EPYC).", "Together these used 2.1 vCPU-hours."]}}